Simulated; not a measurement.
{"step": "cyclo[C(CCH)CHCHCHCH]* → cyclo[C(C)CHCHCHCH]* + CH*", "face": "Mo(110)", "about": "Part of a network of reactions for the thermal atomic layer deposition of Mo on itself. The slab was cut from the crystal at rev-vdW-DF2's lattice (a = 3.149 Å), and is 6.7 Å thick, with its lowest 50% of atoms held. In rev-vdW-DF2's tests of this slab with Cl, CO and an adatom, a finer k-mesh than the energies' moved an energy of adsorption by up to 0.03 eV (1.5%), a wider cell (where the site was the same) by 0.02 eV (0.8%), and more held layers by 0.02 eV (0.9%), where the percentages are of those energies' mean size. ", "method": "Plane-wave PAW DFT in our DFT code. rev-vdW-DF2 made the structures and vibrations, from starts that learned potentials proposed, and r²SCAN+rVV10, optB88-vdW and RPBE are single points on those structures. optB88-vdW is close kin to rev-vdW-DF2, so their agreement shows little, and RPBE has no dispersion, so it binds large fragments too weakly. A star marks what is adsorbed. Each fragment is alone in its cell on a clean face, where a film that grows is crowded and rough. Energies are electronic, with no zero-point energy unless they say so. The slab is Mo64, with its lowest 32 atoms held, in a cell of 1.12 nm² by 22.5 Å, with a dipole correction. Its k-mesh is 2×2 shifted for structures and 3×3 for energies, which are extrapolated from a Gaussian smearing of 0.2 eV. Each energy had a search for lower electronic states. rev-vdW-DF2's also tested for a magnet, and the other methods have spin only where it found one. Wavenumbers are with the slab held still, so by the reduced mass the stretch of a bond to one of its atoms is too low, by up to about half where that atom is much the lighter. Reactants and products are each at their lowest found, and apart, from runs that aren't among those timed here. Atoms count as bonded within 1.22 times the sum of their covalent radii plus 0.1 Å, and hollows of different stacking aren't told apart.", "search": "The learned potential PET-MAD began 18 scans and 40 guesses with the bonds half made, and refined the lowest, which it also tried at 24 other places. Another learned potential climbed from 32 copies of the lowest tops. DFT tried 4 of the lowest paths, and a lower one may exist. Moves between sites and conformers are taken to be faster than the step. One calculator jumped between all these structures, which is the likely cause of any warning on its trajectory's energy.", "known_errors": ["Against 15 barriers of small molecules on Ru, Rh, Ir and NiAl, derived from measurements (three are those of functionals that match molecular beams, one of them RPBE), the mean absolute error was 0.41 eV (46% of the mean size) in rev-vdW-DF2, 0.50 (55%) in r²SCAN+rVV10, 0.35 (39%) in optB88-vdW and 0.16 (18%) in RPBE. On average rev-vdW-DF2 put the 7 from the gas 0.56 eV (77%) too low, the 5 splittings on the surface 0.29 eV (31%) too low and the 3 recombinations 0.28 eV (22%) too high. In rev-vdW-DF2, 29 differences between them of over 0.2 eV (0.87 on average) were 58% off, and 86% had the right sign. So rev-vdW-DF2 missed our pass mark (0.2 eV and 25%, with differences under 50% off and 85% right in sign). RPBE met it. Trends between faces are barely tested. No measured case had a halogen, a precursor or a large ligand, or was on Mo or a silicide.", "A random 162 steps were searched again on PET-MAD alone, about three times as hard and from another seed. In rev-vdW-DF2 its top was over 0.1 eV lower (about 14% of a typical barrier) in 24, and that much higher in 11. Only 10 of the lower ones were converged saddles that lead to the products, and those were at most 0.5 eV lower.", "As a test of the program alone, VASP made r²SCAN+rVV10 single points on the same structures for 1099 steps of smaller fragments without spin. Its barriers differed from our DFT code's by a mean 0.004 eV (0.6% of their mean size), and by at most 0.03."], "outcome": "The top is a saddle that was converged on DFT's forces, with a negative curvature along its mode. DFT relaxations from its two sides gave the structures before and after it. Those could stop at 0.05 eV/Å, so either may be a shelf and no true minimum.", "top_above_the_reactants_eV": {"rev-vdW-DF2": 1.11, "r²SCAN+rVV10": 1.12, "optB88-vdW": 1.12, "RPBE": 1.15, "range": "0.04 eV, 4% of their mean size (0.01 eV without RPBE)"}, "reaction_energy_eV": {"rev-vdW-DF2": -0.03, "r²SCAN+rVV10": -0.12, "optB88-vdW": -0.04, "RPBE": -0.05, "range": "0.09 eV, of values near zero (0.09 eV without RPBE)", "signs": "too near zero to tell"}, "rates": {"about": "By transition-state theory, at kT/h over the highest in free energy of the top and the two sides, with no tunnelling, diffusion or count of equivalent paths. Where two fragments meet, a constant is per site, and is to be multiplied by both coverages. The adsorbate's atoms vibrate harmonically on a rigid slab, with imaginary modes and those under 50 cm⁻¹ raised to that, which understates the entropy of what is loosely bound.", "°C": [200, 300, 400], "forward": {"rev-vdW-DF2_zero_point_change_to_the_top_eV": -0.08, "rev-vdW-DF2_prefactor_over_the_top_at_300_°C_per_s": "1.3e+13", "log10_rate_constant_per_s": {"rev-vdW-DF2": [2.1, 4.1, 5.5], "r²SCAN+rVV10": [2.0, 4.0, 5.4], "optB88-vdW": [1.9, 4.0, 5.4], "RPBE": [1.6, 3.7, 5.2], "range": [0.5, 0.4, 0.3], "range_without_RPBE": [0.2, 0.1, 0.1]}}, "backward": {"rev-vdW-DF2_zero_point_change_to_the_top_eV": 0.0, "rev-vdW-DF2_prefactor_over_the_top_at_300_°C_per_s": "5.8e+12", "log10_rate_constant_per_s": {"rev-vdW-DF2": [0.6, 2.7, 4.2], "r²SCAN+rVV10": [-0.5, 1.9, 3.5], "optB88-vdW": [0.4, 2.6, 4.1], "RPBE": [-0.1, 2.2, 3.8], "range": [1.1, 0.8, 0.7], "range_without_RPBE": [1.1, 0.8, 0.7]}}}, "in_rev-vdW-DF2": {"apart": {"cyclo[C(CCH)CHCHCHCH]*": "C to 3 Mo (×2); C to 1 Mo (×3); C to 2 Mo (×2)", "CH*": "C to 4 Mo", "cyclo[C(C)CHCHCHCH]*": "C to 3 Mo; C to 2 Mo (×3); C to 1 Mo (×2)"}, "along_the_path": {"before": {"eV_against_the_top_on_the_structures_mesh": -0.64, "parting_C1–C3_Å": 1.46, "bonded": "C to 3 Mo (×2); C to 1 Mo (×2); C to 2 Mo (×3)"}, "top": {"eV_against_the_top_on_the_structures_mesh": 0.0, "parting_C1–C3_Å": 2.07, "bonded": "C to 3 Mo (×2); C to 2 Mo (×3); C to 1 Mo (×2)"}, "after": {"eV_against_the_top_on_the_structures_mesh": -1.06, "parting_C1–C3_Å": 3.44, "bonded": "C to 4 Mo; C to 3 Mo; C to 1 Mo (×3); C to 2 Mo (×2)"}}, "at_the_top": {"bonds_to_the_slab_Å": {"C1–Mo(s)": [2.08, 2.15, 2.35], "C3–Mo(s)": [2.12, 2.16, 2.29], "C4–Mo(s)": [2.32, 2.59], "C5–Mo(s)": [2.25], "C7–Mo(s)": [2.5, 2.57], "C9–Mo(s)": [2.34], "C11–Mo(s)": [2.33, 2.46]}, "own_bonds_Å": {"C3–C4": 1.46, "C4–C5": 1.46, "C5–C7": 1.44, "C7–C9": 1.47, "C4–C11": 1.51, "C9–C11": 1.49}, "bader_charge_e": -2.21, "bader_charges_e": {"C1": -0.81, "C3": -0.68, "C4": -0.12, "C5": -0.18, "C7": -0.22, "C9": -0.23, "C11": -0.27}, "work_function_eV": {"clean": 4.84, "with_it": 4.23}, "d_band_centre_of_the_bonded_atoms_when_clean_eV": -0.21, "largest_move_of_a_slab_atom_Å": 0.14, "wavenumbers_cm-1": "405i 112 147 229 240 315 365 378 401 496 536 547 588 643 677 679 732 745 773 818 832 873 918 958 1019 1104 1158 1187 1242 1301 1305 2993 3050 3057 3066 3116", "structure_Å": "C1 0.00 0.00 1.43; H2 -0.11 -0.09 2.52; C3 2.04 0.32 1.42; C4 2.67 -0.85 2.01; C5 4.10 -0.94 2.28; H6 4.69 -0.12 2.69; C7 4.49 -2.33 2.24; H8 5.43 -2.67 2.69; C9 3.29 -3.17 2.16; H10 3.22 -4.06 2.80; C11 2.12 -2.26 2.04; H12 1.20 -2.49 2.59; Mo(s) 0.58 1.50 0.12; Mo(s) 1.48 -1.21 0.06; Mo(s) -1.21 -1.12 0.06; Mo(s) 3.26 1.48 0.06; Mo(s) 4.34 -1.12 0.05; Mo(s) 5.11 -3.66 0.14; Mo(s) 2.42 -3.68 0.05"}}, "run_times": ["a search for a fragment's poses with the learned potential PET-MAD (76 atoms): 387 s on 16 vCPUs (AMD EPYC).", "a search for a step's saddles with the learned potential PET-MAD (76 atoms): 269 s on 16 vCPUs (Intel Xeon).", "rev-vdW-DF2 search for a saddle and its ends in our DFT code, with the learned potential PET-MAD choosing the steps, 2 runs (76 atoms): 714 to 1,382 s each on 16 vCPUs (AMD EPYC).", "rev-vdW-DF2 relaxation of a slab in our DFT code (64 atoms): 29 s on 16 vCPUs (AMD EPYC).", "rev-vdW-DF2 single point on a slab in our DFT code, with a search for lower electronic states, 3 runs (64 to 76 atoms): 19 to 266 s each on 16 vCPUs (AMD EPYC).", "r²SCAN+rVV10 single point on a slab in our DFT code, with a search for lower electronic states, 2 runs (64 to 76 atoms): 109 to 123 s each on 16 vCPUs (AMD EPYC).", "optB88-vdW single point on a slab in our DFT code, with a search for lower electronic states, 2 runs (64 to 76 atoms): 37 to 110 s each on 16 vCPUs (AMD EPYC, Intel Xeon).", "RPBE single point on a slab in our DFT code, with a search for lower electronic states, 2 runs (64 to 76 atoms): 32 to 57 s each on 16 vCPUs (AMD EPYC, Intel Xeon).", "searches for saddles and their ends with a learned potential, and not DFT (76 atoms): 15 s on one shared H100.", "rev-vdW-DF2 force constants of an adsorbate by finite differences in our DFT code, 2 runs (76 atoms): 445 to 484 s each on 16 vCPUs (AMD EPYC)."]}